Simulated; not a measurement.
{"formula": "Sb2O3", "space_group": "Pccn", "property": "band gap under pressure", "method": {"name": "r²SCAN, from cells of slightly less and more volume with the shape and atoms relaxed, at 0 K", "program": "dft", "known_error": "In our tests of r²SCAN on nine mostly stiff crystals without moments, the gap's dE/d ln V was on average 1.0 eV from the measured one and its dE/dP 7 meV per GPa, though a soft crystal's error per GPa can be many times that."}, "notes": ["The slopes leave out spin–orbit coupling, which can change them.", "The remaining notes are on the crystal's structure and ground state.", "The gap in r²SCAN is typically 20 to 30% too narrow, by our tests."], "caution": "Some of these results are doubtful; see the notes after them.", "structure": {"cell": {"a": 5.029, "b": 12.519, "c": 5.438}, "sites": [["Sb", "8e", 0.0465, 0.1274, 0.1786], ["O", "4c", 0.25, 0.25, 0.5247], ["O", "8e", 0.152, 0.0592, 0.8567]], "relaxed_in": "r²SCAN", "starting_structure": "a measured one from the Crystallography Open Database"}, "values": {"gap_slope_with_pressure_meV_per_GPa": null, "gap_slope_with_log_volume_eV": null, "least_direct_gap_slope_with_log_volume_eV": null, "hydrostatic_bulk_modulus_GPa": 21.7}, "measured": ["The measured bulk modulus is 27 ± 2 GPa, from a fitted equation of state (Sans et al., 2021).", "A bulk modulus that is fitted to volumes under pressure depends on how fast the fit lets it rise with pressure, and can be off by several per cent. At room temperature it also tends to lie below its value at 0 K.", "Measured: bulk modulus 40 GPa (orthorhombic beta (valentinite), powder, 300 K, synchrotron XRD in diamond anvil cell)."], "ground_state": {"method": "r²SCAN", "program": "dft", "energy_above_hull_meV_per_atom": 0, "band_gap_eV": 2.66, "band_gap_with_spin_orbit_eV": 2.65, "magnetic_order": "none"}, "notes_on_the_results": {"notes": ["With 2% less and more volume (steps of 0.02 in ln V), and the shape and atoms relaxed, the pressure changes by +0.47 and −0.39 GPa, which is a bulk modulus of 21.7 GPa. Each 1% of volume changes a by 0.63%, b by 0.23% and c by 0.14%.", "The r²SCAN gap changes by −121 meV when squeezed and by +15 meV when stretched. Those make no single slope. The squeezed side alone gives a dE/d ln V of 6.04 eV and the stretched side 0.74, and neither counts as a result.", "The least direct gap changes by −121 meV when squeezed and by +15 meV when stretched. Those make no single slope. The squeezed side alone gives a dE/d ln V of 6.04 eV and the stretched side 0.74, and neither counts as a result.", "The remaining notes are on the crystal's structure and ground state.", "The crystal's relaxation moved far from the starting structure."]}, "run_times": {"this_property": ["r²SCAN relaxation in a fixed cell, 6 runs (20 atoms, 120 k-points): from 9 s (1 step) to 23 s (5 steps) on 16 vCPUs (AMD EPYC), summing to 1.7 min.", "r²SCAN single point with band energies, 3 runs (20 atoms, 36 k-points, bands at 33 k-points): 7 to 8 s each on 16 vCPUs (AMD EPYC), summing to 22 s.", "Together these used 34 vCPU-minutes."]}}